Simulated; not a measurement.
{"formula": "Na4Cd3(CO3)4(OH)2", "space_group": "P2_1/c", "property": "Bader charges", "method": {"name": "r²SCAN+rVV10, with Bader's analysis of the density", "program": "our DFT code", "known_error": "In our tests on over 100 crystals, our DFT code's and VASP's mean charges of an element differed by 0.01 e in the median, and by about 0.3 e at most, in perchlorates, where our DFT code's match a calculation with all the electrons."}, "notes": ["Sites are numbered by element in the order of the structure's list, and are given only where an element's atoms differ by 0.05 e or more.", "A Bader charge is not an oxidation state: in a salt it's usually smaller, and in an alloy it also counts how the atoms share the space.", "Our own script averages the atoms' charges, and gives any maximum of the density on a bond between two like atoms of a non-metal or metalloid to those atoms.", "The remaining notes are on the crystal's structure and ground state.", "The gap in r²SCAN+rVV10 is typically 20 to 30% too narrow, by our tests."], "values": {"mean_charges_e": {"Na": 0.89, "Cd": 1.39, "H": 0.61, "C": 2.34, "O": -1.31}, "charges_of_unlike_sites_e": {"O1": -1.25, "O2": -1.26, "O3": -1.31, "O4": -1.34, "O5": -1.3, "O6": -1.34, "O7": -1.35}, "mean_basin_volumes_Å3": {"Na": 8.1, "Cd": 14.4, "H": 1.7, "C": 3.0, "O": 14.6}}, "structure": {"cell": {"a": 9.293, "b": 3.39, "c": 19.041, "beta": 99.18}, "sites": [["Na", "4e", 0.3544, 0.2479, 0.9503], ["Na", "4e", 0.4606, 0.0519, 0.1729], ["Cd", "2a", 0, 0, 0], ["Cd", "4e", 0.0837, 0.0551, 0.6806], ["H", "4e", 0.1187, 0.5278, 0.38], ["C", "4e", 0.2689, 0.5815, 0.8045], ["C", "4e", 0.2881, 0.6102, 0.0672], ["O", "4e", 0.0199, 0.0482, 0.8871], ["O", "4e", 0.1365, 0.5597, 0.7662], ["O", "4e", 0.1776, 0.5054, 0.0197], ["O", "4e", 0.2838, 0.7501, 0.8655], ["O", "4e", 0.2884, 0.5478, 0.1338], ["O", "4e", 0.3755, 0.0627, 0.2797], ["O", "4e", 0.3977, 0.7255, 0.5464]], "relaxed_in": "r²SCAN+rVV10", "starting_structure": "a calculated one from the Materials Project"}, "ground_state": {"method": "r²SCAN+rVV10", "program": "our DFT code", "energy_above_hull_meV_per_atom": 0, "magnetic_order": "none"}, "run_times": {"this_property": ["Our DFT code, r²SCAN+rVV10 single point with Bader charges (54 atoms, 72 k-points): 50 s on 16 vCPUs (Intel Xeon)."]}}